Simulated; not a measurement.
{"formula": "Fe2BP3O12", "space_group": "P6_3/m", "property": "each d shell's own U and V, and the gap and moments with them", "method": {"name": "linear response for U and V in r²SCAN, starting from the crystal as relaxed in r²SCAN+U (U = 2.5 eV on Fe)", "program": "dft", "settings": {"element": "Fe"}, "run_in": "r²SCAN+U+V", "as_run": ["The DFT code calculated U and V by linear response in r²SCAN, from small finite shifts of the levels, in the ground state's magnetic order and with no atom moved, and repeated that until they were self-consistent."], "by_quantity": ["band gap, spin moment of Fe: r²SCAN with its own U and V"], "in_general": "U, the repulsion within a d shell, and V, that with the ligands' p shells, come from their occupations' response to shifted levels, self-consistently in r²SCAN, on the ground state's structure and magnetic order. A U belongs to its functional and orbitals, here the 2+ ions'. Gaps missed measured ones by 0.4 eV on average in chlorides, bromides and chalcogenides, and 1 in oxides. MnF₂'s is over 3 eV too narrow. The DFT code calculates the states, their responses and each U and V. Our own scripts take means, gaps and orbitals' shares from its outputs, and the middle of any V that it gives only as a range.", "caveats": ["U and V are calculated, but the orbitals on which they act were chosen here partly for giving gaps nearer to some measured ones, perhaps including this crystal's."]}, "notes": ["The DFT code calculated U and V by linear response in r²SCAN, from small finite shifts of the levels, in the ground state's magnetic order and with no atom moved, and repeated that until they were self-consistent."], "values": {"mean_U_by_linear_response_in_r²SCAN_in_eV": 5.9, "mean_V_to_the_ligands_by_linear_response_in_r²SCAN_in_eV": 1.29, "band_gap_by_r²SCAN+U+V_in_eV": 4.39, "band_gap_by_r²SCAN+U_with_its_own_U_and_no_V_in_eV": 3.94, "largest_moment_of_an_atom_by_r²SCAN+U+V_in_μB": 4.06}, "structure": {"cell": {"a": 8.037, "c": 7.44}, "sites": [["Fe", "4f", "1/3", "2/3", 0.0485], ["B", "2a", 0, 0, 0.25], ["P", "6h", 0.3601, 0.0452, 0.25], ["O", "6h", 0.0577, 0.1903, 0.25], ["O", "6h", 0.1251, 0.5219, 0.25], ["O", "12i", 0.1629, 0.7298, 0.5798]], "relaxed_in": "r²SCAN+U (U = 2.5 eV on Fe)", "starting_structure": "a measured one from the Crystallography Open Database"}, "notes_on_the_results": {"notes": ["U: Fe 5.90 eV. V: Fe–O 1.47 eV at 1.93 Å and 1.10 eV at 2.11 Å.", "Raising the d levels of one Fe atom drives electrons out of its shell at 0.139 per eV with the potential held, and at 0.0824 once the other electrons have responded. U is roughly the difference of those two rates' reciprocals.", "Occupations of the natural d orbitals, out of 1: Fe, 5.59 electrons, majority 1.00 × 5 and minority 0.20 × 2, 0.07 × 3.", "Band gap: U and V give 4.39 eV, the same U alone gives 3.94 eV, and plain r²SCAN gives 2.25 eV.", "Moments within atomic spheres, with U and V, with the same U alone and with neither, in turn: Fe 4.06, 4.13 and 3.94 μB.", "Within 0.3 eV of the k-mesh's band edges, the valence band is 95% O p and 3% Fe d, and the conduction band 91% Fe d and 6% O p. Here d is counted on the 2+ ions' orbitals. So large a U sinks the filled d levels too far: the top came out mostly O p even in oxides whose real top is a 3d shell's, such as LiCoO₂, so this can't show whether the real top is d or p."]}, "run_times": {"this_calculation": ["r²SCAN+U+V self-consistent Hubbard parameters by finite-difference linear response in the cell and a supercell, with ground states and bands (288 atoms, 1 k-point, spin-polarised): 29 min on 60 vCPUs (AMD EPYC)."]}}